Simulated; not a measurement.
{"series": "Wet etching by NH₃, with 3 further water molecules: Si(OH)₃ bound to SiH₃ through a bridge", "what_changes": "the bridge", "about": "These values are gathered from the members' own records, and the series may have further members that aren't given here. A pair of members is compared in the methods that have both. The methods disagree on it if two put it in opposite orders, each by more than any stated margin, and it's otherwise too close to tell if one is within that margin. Signs are counted likewise. A percentage is null where the mean size is within the margin. Agreement between methods doesn't show that they're right.", "quantities": [{"quantity": "the free-energy barrier at 25 °C, in kJ/mol, as the largest rise from the separate reactants, their complex or an intermediate", "methods_and_checks": ["Each cluster is a free molecule, whose name gives the bond that breaks after a dash, or as atoms 1 and 2 of its SMILES, and one step's rate isn't a film's etch rate. The functionals' values are def2-TZVPD single points by PySCF 2.15.1, in SMD water unless another continuum is named, on B3LYP-D4's structures, which a learned potential proposed, and with B3LYP-D4's vibrations. Any CCSD(T) is Psi4 1.11's DLPNO, with MP2's correction to the basis limit and ωB97M-V's solvation. The separate reactants are the cluster alone, and the etchant with its waters, each at 1 mol/L but for water, which is pure. Every method's barrier is along the path whose top is the lowest found by ωB97M-V, though it may start from a minimum beside that path, and every method's highest free energy is on that same path, which needn't be the lowest by the other methods. These calculations missed their check against measurements. ωB97M-V's barriers are 13 kJ/mol (17%) off on average for molecules in water, and order 49 of 53 clearly different pairs rightly, but its differences are about as far off as the measured ones are large. Against films' etch rates it's 27 kJ/mol (30%) off for Si, Ge and their compounds, and 44 (54%) too low for metals' oxides. It orders only 24 of 35 clear pairs of films rightly, and wrongly makes nitride faster than silica in dilute HF, and Ge slower than Si in H₂O₂."], "members": [{"member": "Si(OH)₃–OSiH₃", "note": "Associative.", "ωB97M-V": 114.7, "PBE0-D3(BJ)": 107.9, "r²SCAN-D4": 101.4, "LC-ωPBE-D3(BJ)": 115.3, "CCSD(T)": 124.9, "ωB97M-V in C-PCM": 115.0}, {"member": "Si(OH)₃–NHSiH₃", "note": "Associative.", "ωB97M-V": 80.8, "PBE0-D3(BJ)": 89.7, "r²SCAN-D4": 82.4, "LC-ωPBE-D3(BJ)": 85.3, "CCSD(T)": 90.2, "ωB97M-V in C-PCM": 86.3}, {"member": "Si(OH)₃–N(SiH₃)₂", "note": "Associative.", "ωB97M-V": 112.0, "PBE0-D3(BJ)": 113.2, "r²SCAN-D4": 107.4, "LC-ωPBE-D3(BJ)": 116.1, "ωB97M-V in C-PCM": 113.8}], "agreement": {"margin": 4.0, "all methods": {"on_each_member's_sign": {"agree": 3, "disagree": 0}, "on_each_pair's_order": {"agree": 2, "disagree": 0, "too_close_to_tell": 1}}, "PBE0-D3(BJ) against ωB97M-V": {"on_each_member's_sign": {"agree": 3, "disagree": 0}, "on_each_pair's_order": {"agree": 2, "disagree": 0, "too_close_to_tell": 1}, "mean_difference": 1.1, "mean_absolute_difference_as_percent_of_the_mean_size": 5.5, "mean_absolute_difference_in_changes_between_members_as_percent_of_their_mean_size": 46.3}, "r²SCAN-D4 against ωB97M-V": {"on_each_member's_sign": {"agree": 3, "disagree": 0}, "on_each_pair's_order": {"agree": 2, "disagree": 0, "too_close_to_tell": 1}, "mean_difference": -5.43, "mean_absolute_difference_as_percent_of_the_mean_size": 6.3, "mean_absolute_difference_in_changes_between_members_as_percent_of_their_mean_size": 44.0}, "LC-ωPBE-D3(BJ) against ωB97M-V": {"on_each_member's_sign": {"agree": 3, "disagree": 0}, "on_each_pair's_order": {"agree": 2, "disagree": 0, "too_close_to_tell": 1}, "mean_difference": 3.07, "mean_absolute_difference_as_percent_of_the_mean_size": 3.0, "mean_absolute_difference_in_changes_between_members_as_percent_of_their_mean_size": 11.5}, "ωB97M-V in C-PCM against ωB97M-V": {"on_each_member's_sign": {"agree": 3, "disagree": 0}, "on_each_pair's_order": {"agree": 2, "disagree": 0, "too_close_to_tell": 1}, "mean_difference": 2.53, "mean_absolute_difference_as_percent_of_the_mean_size": 2.5, "mean_absolute_difference_in_changes_between_members_as_percent_of_their_mean_size": 15.3}, "CCSD(T) against ωB97M-V": {"on_each_member's_sign": {"agree": 2, "disagree": 0}, "on_each_pair's_order": {"agree": 1, "disagree": 0}, "mean_difference": 9.8, "mean_absolute_difference_as_percent_of_the_mean_size": 10.0, "mean_absolute_difference_in_changes_between_members_as_percent_of_their_mean_size": 2.4}}}, {"quantity": "the path's highest free energy above the separate reactants at 25 °C, in kJ/mol", "methods_and_checks": ["Each cluster is a free molecule, whose name gives the bond that breaks after a dash, or as atoms 1 and 2 of its SMILES, and one step's rate isn't a film's etch rate. The functionals' values are def2-TZVPD single points by PySCF 2.15.1, in SMD water unless another continuum is named, on B3LYP-D4's structures, which a learned potential proposed, and with B3LYP-D4's vibrations. Any CCSD(T) is Psi4 1.11's DLPNO, with MP2's correction to the basis limit and ωB97M-V's solvation. The separate reactants are the cluster alone, and the etchant with its waters, each at 1 mol/L but for water, which is pure. Every method's barrier is along the path whose top is the lowest found by ωB97M-V, though it may start from a minimum beside that path, and every method's highest free energy is on that same path, which needn't be the lowest by the other methods. These calculations missed their check against measurements. ωB97M-V's barriers are 13 kJ/mol (17%) off on average for molecules in water, and order 49 of 53 clearly different pairs rightly, but its differences are about as far off as the measured ones are large. Against films' etch rates it's 27 kJ/mol (30%) off for Si, Ge and their compounds, and 44 (54%) too low for metals' oxides. It orders only 24 of 35 clear pairs of films rightly, and wrongly makes nitride faster than silica in dilute HF, and Ge slower than Si in H₂O₂."], "members": [{"member": "Si(OH)₃–OSiH₃", "ωB97M-V": 114.7, "PBE0-D3(BJ)": 107.9, "r²SCAN-D4": 101.4, "LC-ωPBE-D3(BJ)": 115.3, "CCSD(T)": 124.9, "ωB97M-V in C-PCM": 115.0}, {"member": "Si(OH)₃–NHSiH₃", "ωB97M-V": 80.8, "PBE0-D3(BJ)": 89.7, "r²SCAN-D4": 82.4, "LC-ωPBE-D3(BJ)": 85.3, "CCSD(T)": 90.2, "ωB97M-V in C-PCM": 86.3}, {"member": "Si(OH)₃–N(SiH₃)₂", "ωB97M-V": 112.0, "PBE0-D3(BJ)": 113.2, "r²SCAN-D4": 107.4, "LC-ωPBE-D3(BJ)": 116.1, "ωB97M-V in C-PCM": 113.8}], "agreement": {"margin": 4.0, "all methods": {"on_each_member's_sign": {"agree": 3, "disagree": 0}, "on_each_pair's_order": {"agree": 2, "disagree": 0, "too_close_to_tell": 1}}, "PBE0-D3(BJ) against ωB97M-V": {"on_each_member's_sign": {"agree": 3, "disagree": 0}, "on_each_pair's_order": {"agree": 2, "disagree": 0, "too_close_to_tell": 1}, "mean_difference": 1.1, "mean_absolute_difference_as_percent_of_the_mean_size": 5.5, "mean_absolute_difference_in_changes_between_members_as_percent_of_their_mean_size": 46.3}, "r²SCAN-D4 against ωB97M-V": {"on_each_member's_sign": {"agree": 3, "disagree": 0}, "on_each_pair's_order": {"agree": 2, "disagree": 0, "too_close_to_tell": 1}, "mean_difference": -5.43, "mean_absolute_difference_as_percent_of_the_mean_size": 6.3, "mean_absolute_difference_in_changes_between_members_as_percent_of_their_mean_size": 44.0}, "LC-ωPBE-D3(BJ) against ωB97M-V": {"on_each_member's_sign": {"agree": 3, "disagree": 0}, "on_each_pair's_order": {"agree": 2, "disagree": 0, "too_close_to_tell": 1}, "mean_difference": 3.07, "mean_absolute_difference_as_percent_of_the_mean_size": 3.0, "mean_absolute_difference_in_changes_between_members_as_percent_of_their_mean_size": 11.5}, "ωB97M-V in C-PCM against ωB97M-V": {"on_each_member's_sign": {"agree": 3, "disagree": 0}, "on_each_pair's_order": {"agree": 2, "disagree": 0, "too_close_to_tell": 1}, "mean_difference": 2.53, "mean_absolute_difference_as_percent_of_the_mean_size": 2.5, "mean_absolute_difference_in_changes_between_members_as_percent_of_their_mean_size": 15.3}, "CCSD(T) against ωB97M-V": {"on_each_member's_sign": {"agree": 2, "disagree": 0}, "on_each_pair's_order": {"agree": 1, "disagree": 0}, "mean_difference": 9.8, "mean_absolute_difference_as_percent_of_the_mean_size": 10.0, "mean_absolute_difference_in_changes_between_members_as_percent_of_their_mean_size": 2.4}}}, {"quantity": "the free energy of the whole reaction with the neutral reagent, between separate molecules with no explicit water at 25 °C, in kJ/mol", "methods_and_checks": ["Each cluster is a free molecule, whose name gives the bond that breaks after a dash, or as atoms 1 and 2 of its SMILES, and one step's rate isn't a film's etch rate. The functionals' values are def2-TZVPD single points by PySCF 2.15.1, in SMD water unless another continuum is named, on B3LYP-D4's structures, which a learned potential proposed, and with B3LYP-D4's vibrations. Any CCSD(T) is Psi4 1.11's DLPNO, with MP2's correction to the basis limit and ωB97M-V's solvation. The separate reactants are the cluster alone, and the etchant with its waters, each at 1 mol/L but for water, which is pure.", "Against eight measured equilibria, ωB97M-V's net reactions are 28 kJ/mol (109%) too favourable for the four in which HF replaces a borate's OH, and 6 (47%) off on average for the rest."], "members": [{"member": "Si(OH)₃–OSiH₃", "ωB97M-V": 49.1, "PBE0-D3(BJ)": 47.3, "r²SCAN-D4": 51.2, "LC-ωPBE-D3(BJ)": 47.7, "CCSD(T)": 52.0, "ωB97M-V in C-PCM": 55.4}, {"member": "Si(OH)₃–NHSiH₃", "ωB97M-V": 6.9, "PBE0-D3(BJ)": 7.0, "r²SCAN-D4": 6.8, "LC-ωPBE-D3(BJ)": 7.6, "CCSD(T)": 8.5, "ωB97M-V in C-PCM": 8.5}, {"member": "Si(OH)₃–N(SiH₃)₂", "ωB97M-V": 4.7, "PBE0-D3(BJ)": 5.0, "r²SCAN-D4": 4.2, "LC-ωPBE-D3(BJ)": 6.9, "CCSD(T)": 5.5, "ωB97M-V in C-PCM": 8.0}], "agreement": {"margin": 4.0, "all methods": {"on_each_member's_sign": {"agree": 3, "disagree": 0}, "on_each_pair's_order": {"agree": 2, "disagree": 0, "too_close_to_tell": 1}}, "PBE0-D3(BJ) against ωB97M-V": {"on_each_member's_sign": {"agree": 3, "disagree": 0}, "on_each_pair's_order": {"agree": 2, "disagree": 0, "too_close_to_tell": 1}, "mean_difference": -0.467, "mean_absolute_difference_as_percent_of_the_mean_size": 3.6, "mean_absolute_difference_in_changes_between_members_as_percent_of_their_mean_size": 4.7}, "r²SCAN-D4 against ωB97M-V": {"on_each_member's_sign": {"agree": 3, "disagree": 0}, "on_each_pair's_order": {"agree": 2, "disagree": 0, "too_close_to_tell": 1}, "mean_difference": 0.5, "mean_absolute_difference_as_percent_of_the_mean_size": 4.4, "mean_absolute_difference_in_changes_between_members_as_percent_of_their_mean_size": 5.9}, "LC-ωPBE-D3(BJ) against ωB97M-V": {"on_each_member's_sign": {"agree": 3, "disagree": 0}, "on_each_pair's_order": {"agree": 2, "disagree": 0, "too_close_to_tell": 1}, "mean_difference": 0.5, "mean_absolute_difference_as_percent_of_the_mean_size": 7.1, "mean_absolute_difference_in_changes_between_members_as_percent_of_their_mean_size": 8.1}, "CCSD(T) against ωB97M-V": {"on_each_member's_sign": {"agree": 3, "disagree": 0}, "on_each_pair's_order": {"agree": 2, "disagree": 0, "too_close_to_tell": 1}, "mean_difference": 1.77, "mean_absolute_difference_as_percent_of_the_mean_size": 8.7, "mean_absolute_difference_in_changes_between_members_as_percent_of_their_mean_size": 4.7}, "ωB97M-V in C-PCM against ωB97M-V": {"on_each_member's_sign": {"agree": 3, "disagree": 0}, "on_each_pair's_order": {"agree": 2, "disagree": 0, "too_close_to_tell": 1}, "mean_difference": 3.73, "mean_absolute_difference_as_percent_of_the_mean_size": 18.5, "mean_absolute_difference_in_changes_between_members_as_percent_of_their_mean_size": 10.6}}}]}